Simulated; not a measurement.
{"series": "CH2CHCH2* → CH2CHCH* + H* on δ-Ni₂Si(100)", "what_changes": "the layer that covers the face", "about": "These values are gathered from the members' own records, and the series may have further members that aren't given here. A pair of members is compared in the methods that have both. The methods disagree on it if two put it in opposite orders, each by more than any stated margin, and it's otherwise too close to tell if one is within that margin. Signs are counted likewise. A percentage is null where the mean size is within the margin. Agreement between methods doesn't show that they're right.", "quantities": [{"quantity": "the top above the reactants, in eV", "methods_and_checks": ["Plane-wave PAW DFT. rev-vdW-DF2 made the structures and vibrations, from starts that learned potentials proposed, and r²SCAN+rVV10, optB88-vdW and RPBE are single points on those structures. optB88-vdW is close kin to rev-vdW-DF2, so their agreement shows little. RPBE has no dispersion, so it binds large fragments too weakly, to the slab and to each other. A star marks what is adsorbed. Energies are electronic, with no zero-point energy unless they say so. PET-MAD ran with D3 dispersion. A covered cell keeps its whole layer, and no barrier to getting through that is counted. Against 15 barriers of small molecules on Ru, Rh, Ir and NiAl, derived from measurements (three are those of functionals that match molecular beams, one of them RPBE), the mean absolute error was 0.41 eV (46% of the mean size) in rev-vdW-DF2, 0.50 (55%) in r²SCAN+rVV10, 0.35 (39%) in optB88-vdW and 0.16 (18%) in RPBE. On average rev-vdW-DF2 put the 7 from the gas 0.56 eV (77%) too low, the 5 splittings on the surface 0.29 eV (31%) too low and the 3 recombinations 0.28 eV (22%) too high. In rev-vdW-DF2, 29 differences between them of over 0.2 eV (0.87 on average) were 58% off, and 86% had the right sign. So rev-vdW-DF2 missed our pass mark (0.2 eV and 25%, with differences under 50% off and 85% right in sign). RPBE met it. Trends between faces are barely tested. No measured case had a halogen, a precursor or a large ligand, or was on Mo or a silicide. That check is of clean faces. Among spectators only two values were checked, water's binding among O on Ru and CO's barrier to burning among O on Rh (with 0.44 of a layer, against the measured 0.5), and the mean absolute error was 0.18 eV (20% of the mean size) in rev-vdW-DF2, 0.33 (37%) in r²SCAN+rVV10, 0.18 (21%) in optB88-vdW and 0.27 (30%) in RPBE. These are too few for a pass."], "members": [{"member": "none", "rev-vdW-DF2": 0.92, "r²SCAN+rVV10": 0.92, "optB88-vdW": 0.98, "RPBE": 1.1}, {"member": "SiCl*, 6 in the cell, or 5.7 a nm²", "note": "Its own record lists doubts. ", "rev-vdW-DF2": 1.38, "r²SCAN+rVV10": 1.37, "optB88-vdW": 1.46, "RPBE": 1.42}, {"member": "Si*, 12 in the cell, or 11.5 a nm²", "note": "Its own record lists doubts.", "rev-vdW-DF2": 1.45, "r²SCAN+rVV10": 1.48, "optB88-vdW": 1.52, "RPBE": 1.43}], "agreement": {"margin": 0.05, "all methods but RPBE": {"on_each_member's_sign": {"agree": 3, "disagree": 0}, "on_each_pair's_order": {"agree": 3, "disagree": 0}}, "all methods": {"on_each_member's_sign": {"agree": 3, "disagree": 0}, "on_each_pair's_order": {"agree": 2, "disagree": 0, "too_close_to_tell": 1}}, "r²SCAN+rVV10 against rev-vdW-DF2": {"on_each_member's_sign": {"agree": 3, "disagree": 0}, "on_each_pair's_order": {"agree": 3, "disagree": 0}, "mean_difference": 0.00667, "mean_absolute_difference_as_percent_of_the_mean_size": 1.1, "mean_absolute_difference_in_changes_between_members_as_percent_of_their_mean_size": 7.5}, "optB88-vdW against rev-vdW-DF2": {"on_each_member's_sign": {"agree": 3, "disagree": 0}, "on_each_pair's_order": {"agree": 3, "disagree": 0}, "mean_difference": 0.07, "mean_absolute_difference_as_percent_of_the_mean_size": 5.6, "mean_absolute_difference_in_changes_between_members_as_percent_of_their_mean_size": 3.8}, "RPBE against rev-vdW-DF2": {"on_each_member's_sign": {"agree": 3, "disagree": 0}, "on_each_pair's_order": {"agree": 2, "disagree": 0, "too_close_to_tell": 1}, "mean_difference": 0.0667, "mean_absolute_difference_as_percent_of_the_mean_size": 6.4, "mean_absolute_difference_in_changes_between_members_as_percent_of_their_mean_size": 37.7}}}]}